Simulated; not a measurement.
{"reaction": "Al(NiPr2)3 → AlH(NiPr2)2 + iPrN=CMe2", "what": "β-Hydride elimination from NiPr2 in tris(diisopropylamido)aluminium, in the gas", "ligands": {"NiPr2": "diisopropylamido"}, "about": "Each species is calculated as one uncharged molecule in vacuum, in its lowest form found, whatever its form in a real solid, liquid or vapour. Molecules are chosen to fill series, and some have never been made.", "series": ["β-Hydride elimination from NiPr2 in M(NiPr2)3, in the gas", "β-Hydride elimination from X in AlX3, in the gas", "β-Hydride elimination from NiPr2 in Al(NiPr2)Z2, in the gas"], "method": {"program": "The DFT code, in Gaussian basis sets, with all electrons and scalar relativity (X2C).", "structures": "Shapes, conformers and spins were searched with the learned potential OrbMol-v2. The lowest few of each spin were then relaxed in PBE0-D3(BJ), which also gave the harmonic vibrations. That used x2c-TZVPPall on C and H, and the energies' basis on other atoms.", "energies": "Single points on those structures, each with a search for lower electronic states, in x2c-TZVPPall (quadruple zeta from K on) with added diffuse functions, and with no counterpoise correction. Open shells are unrestricted, and so is a singlet where that lowers it. Each species has the spin that is lowest in ωB97M-V, which is the main method. ωB97M(2) is a double hybrid.", "thermal_terms": "An ideal gas at 1 bar, of rigid rotors with PBE0-D3(BJ)'s unscaled harmonic vibrations. The entropy of modes under about 100 cm⁻¹ is damped by Grimme's formula. Only one conformer counts, so entropies and free energies of floppy molecules are rough. All the methods share these terms, and the spin–orbit shift.", "charges_and_bond_orders": "Intrinsic charges and spin populations come from the DFT code's own form of intrinsic atomic orbitals, and bond orders are Wiberg–Mayer indices in similar orbitals.", "spin_orbit_coupling": "Only degenerate radicals' first-order lowering is counted, from their PBE0 orbitals, or for a free atom from the DFT code's built-in PBE atom."}, "check_against_measurements": "This kind of step is unchecked, as the check had no such case. On 16 measured enthalpies of reductive elimination (of H2, CH4, SiH4 or a halogen, mostly from groups 13 and 14), ωB97M-V is off by a mean of 11 kJ/mol (3.7%), and passes the marks that were set beforehand.", "check_of_the_search": "Of 139 random reactions that were searched again, with 2.5 times the effort and other random starts, 0 of 263 species and 2 of 32 saddles came out over 4 kJ/mol lower. The largest fall in a barrier was 41 kJ/mol (13%). The reaction enthalpies moved by a mean of 0.1 kJ/mol (0.04%). That leaves out 1 whose repeat hadn't ended.", "products_less_reactants": {"enthalpy_at_298_K_kJ_per_mol": {"ωB97M-V": 131.6, "PBE0-D3(BJ)": 130.2, "r²SCAN-D4": 122.1, "ωB97M(2)": 125.4}, "agreement": "The 4 values agree on its sign. They span 9 kJ/mol, or 7% of ωB97M-V's.", "its_parts_kJ_per_mol": {"ωB97M-V electronic energy": 152.1, "spin–orbit shift": 0.0, "PBE0-D3(BJ) zero-point energy": -23.9, "heating to 298 K": 3.4}, "PBE0-D3(BJ)_entropy_at_298_K_J_per_mol_K": 232, "ωB97M-V_Gibbs_energy_at_1_bar_kJ_per_mol": {"298 K": 62, "500 K": 16, "700 K": -29}, "D3(BJ)_dispersion's_part_of_PBE0's_value_kJ_per_mol": 44.8}, "barrier": {"path": "One step, in the reactant's spin, in which a hydrogen moves from the ligand's β carbon to the centre, through a four-membered ring. No other mechanism was searched, and one may be faster.", "search": "It's the lowest found in 48 tries with the learned potential OrbMol-v2, refined in PBE0-D3(BJ). Only the potential's own saddle, which lies close by, was followed downhill to both sides.", "check_against_measurements": "This reaction counts as unchecked, as the check had too few cases like it. A check on 9 measured activation energies (of β-hydride elimination from alkyls of B, Al and Ga, and of the decay of SiH4, Si2H6 and GeH4) missed its marks, as only 5 gave a saddle in PBE0. With ωB97M-V added for such saddles, 9 of the same cases give one, and ωB97M-V is off by a mean of 10 kJ/mol (6.3%), and most on Si2H6, whose saddle lies under its products. Its changes between like molecules are 83% off, and too few are clear for a verdict.", "from_the_separate_reactants_to_the_saddle_without_tunnelling": {"enthalpy_at_298_K_kJ_per_mol": {"ωB97M-V": 137.7, "PBE0-D3(BJ)": 133.1, "r²SCAN-D4": 120.3, "ωB97M(2)": 140.0}, "agreement": "The 4 values agree on its sign. They span 20 kJ/mol, or 14% of ωB97M-V's.", "its_parts_kJ_per_mol": {"ωB97M-V electronic energy": 153.8, "spin–orbit shift": 0.0, "PBE0-D3(BJ) zero-point energy": -14.8, "heating to 298 K": -1.4}, "PBE0-D3(BJ)_entropy_at_298_K_J_per_mol_K": -14, "ωB97M-V_Gibbs_energy_at_1_bar_kJ_per_mol": {"298 K": 142, "500 K": 145, "700 K": 147}, "D3(BJ)_dispersion's_part_of_PBE0's_value_kJ_per_mol": -2.0}, "saddle_in_PBE0-D3(BJ)": {"imaginary_wavenumber_cm⁻¹": 518, "breaking": [{"bond": "C–H", "length_Å": 1.78, "order": 0.23}, {"bond": "Al–N", "length_Å": 1.986, "order": 0.45}], "forming": [{"bond": "Al–H", "length_Å": 1.691, "order": 0.51}], "moving_hydrogen's_intrinsic_charge_e": -0.22, "centre's_intrinsic_charge_e": 1.01, "atoms_Å": "Al 0.000 0.000 0.000; C 2.594 2.171 0.197; C 2.922 0.692 0.135; C 4.285 0.502 -0.519; N 1.880 0.019 -0.641; C 1.806 -1.315 -0.681; C 2.692 -2.235 0.106; C 1.253 -1.919 -1.938; H 3.358 2.710 0.761; H 2.555 2.586 -0.813; H 1.633 2.333 0.681; H 2.968 0.308 1.164; H 4.253 0.872 -1.546; H 4.598 -0.541 -0.544; H 5.045 1.065 0.026; H 0.287 -1.657 0.182; H 2.168 -3.169 0.297; H 3.019 -1.806 1.050; H 3.575 -2.467 -0.495; H 0.878 -2.928 -1.769; H 0.469 -1.292 -2.359; H 2.080 -1.959 -2.657; C -2.557 -0.500 -3.125; C -2.372 -0.104 -1.660; C -2.586 -1.336 -0.796; N -1.090 0.496 -1.352; C -0.721 1.748 -2.014; C 0.012 1.566 -3.344; C -1.875 2.734 -2.148; H -1.765 -1.184 -3.440; H -3.518 -1.004 -3.260; H -2.543 0.361 -3.792; H -3.186 0.600 -1.419; H -3.589 -1.739 -0.943; H -1.866 -2.118 -1.053; H -2.473 -1.109 0.267; H 0.011 2.236 -1.355; H 0.884 0.927 -3.200; H -0.623 1.118 -4.108; H 0.360 2.532 -3.721; H -2.629 2.388 -2.858; H -1.505 3.696 -2.508; H -2.368 2.897 -1.188; C -0.782 3.024 1.695; C -1.121 1.615 2.168; C -2.563 1.271 1.813; N -0.160 0.626 1.694; C 0.543 -0.109 2.736; C 1.412 0.777 3.625; C -0.383 -0.984 3.579; H 0.204 3.327 2.049; H -0.782 3.073 0.604; H -1.513 3.750 2.059; H -1.064 1.632 3.262; H -2.829 0.285 2.196; H -2.698 1.264 0.730; H -3.257 2.002 2.236; H 1.223 -0.799 2.220; H 1.993 0.173 4.326; H 0.806 1.467 4.217; H 2.102 1.372 3.025; H 0.181 -1.567 4.311; H -0.935 -1.674 2.937; H -1.108 -0.378 4.128"}}, "rates": {"method": "Transition-state theory for this one path, with no tunnelling or recrossing. It's capped where the step or its reverse would outrun the collisions of hard spheres 5 Å across. It's the forward rate alone, in the high-pressure limit, so a small molecule at a reactor's pressure can be far slower, and a surface far faster. The rates aren't checked against measurements, and an error of 10 kJ/mol changes one 8-fold at 300 °C. The methods share their entropies, whose error can be tenfold too, and isn't in the spread.", "200 °C": {"log10_of_the_rate_per_s": {"ωB97M-V": -2.9, "PBE0-D3(BJ)": -2.4, "r²SCAN-D4": -1.0, "ωB97M(2)": -3.2}, "spread_across_methods_in_powers_of_ten": 2.2, "in_ωB97M-V": {"set_by": "the saddle", "ΔH_kJ_per_mol": 137, "log10_of_the_prefactor_of_exp(−ΔH/RT)_per_s": 12.2}}, "300 °C": {"log10_of_the_rate_per_s": {"ωB97M-V": -0.2, "PBE0-D3(BJ)": 0.2, "r²SCAN-D4": 1.4, "ωB97M(2)": -0.4}, "spread_across_methods_in_powers_of_ten": 1.8, "in_ωB97M-V": {"set_by": "the saddle", "ΔH_kJ_per_mol": 137, "log10_of_the_prefactor_of_exp(−ΔH/RT)_per_s": 12.3}}, "400 °C": {"log10_of_the_rate_per_s": {"ωB97M-V": 1.7, "PBE0-D3(BJ)": 2.1, "r²SCAN-D4": 3.1, "ωB97M(2)": 1.6}, "spread_across_methods_in_powers_of_ten": 1.5, "in_ωB97M-V": {"set_by": "the saddle", "ΔH_kJ_per_mol": 137, "log10_of_the_prefactor_of_exp(−ΔH/RT)_per_s": 12.4}}}, "species": [{"species": "Al(NiPr2)3", "name": "tris(diisopropylamido)aluminium", "formula": "C18H42AlN3", "spin": "singlet", "starts_relaxed": {"by the learned potential": 72, "by DFT, until clearly higher": 2}, "in_PBE0-D3(BJ)": {"bonds_to_the_centre": [{"ligand": "NiPr2", "count": 3, "distances_Å": {"Al–N": 1.804}, "bond_order": 0.84, "relaxed_force_constant_N_per_m": 329, "ligand's_intrinsic_charge_e": -0.38}], "angles_degrees": {"N–Al–N": [115, 122, 123]}, "centre's_charge_e": {"intrinsic": 1.1, "Bader": 2.44}, "dipole_moment_D": 0.26, "highest_filled_level_eV": -5.64, "orbital_gap_eV": 5.41, "zero_point_energy_kJ_per_mol": 1539.6, "entropy_at_298_K_J_per_mol_K": 767, "strongest_harmonic_infrared_bands_[cm⁻¹,km/mol]": [[1001, 164], [1220, 312], [3047, 111], [3122, 299], [3132, 223]], "atoms_Å": "Al 0.000 0.000 0.000; C 3.569 0.130 -0.559; C 2.558 -0.865 -1.125; C 2.134 -0.446 -2.525; N 1.429 -1.077 -0.228; C 1.471 -2.331 0.524; C 2.737 -2.533 1.354; C 1.233 -3.549 -0.368; H 4.445 0.219 -1.206; H 3.120 1.123 -0.469; H 3.902 -0.172 0.434; H 3.082 -1.821 -1.236; H 1.589 0.500 -2.508; H 1.480 -1.196 -2.970; H 3.007 -0.322 -3.171; H 0.633 -2.292 1.227; H 2.650 -3.438 1.959; H 2.915 -1.693 2.025; H 3.618 -2.650 0.719; H 1.229 -4.469 0.222; H 0.275 -3.470 -0.883; H 2.014 -3.649 -1.125; C -1.418 0.254 -3.728; C -1.737 0.107 -2.243; C -1.717 -1.369 -1.880; N -0.836 0.836 -1.364; C -0.577 2.219 -1.713; C -1.834 3.075 -1.827; C 0.384 2.826 -0.705; H -0.407 -0.099 -3.942; H -2.120 -0.338 -4.319; H -1.494 1.287 -4.068; H -2.769 0.466 -2.097; H -2.495 -1.916 -2.415; H -0.751 -1.812 -2.131; H -1.903 -1.529 -0.810; H -0.074 2.263 -2.693; H -2.528 2.677 -2.568; H -2.362 3.128 -0.873; H -1.575 4.092 -2.130; H -0.057 2.858 0.294; H 0.660 3.843 -0.984; H 1.315 2.248 -0.654; C -2.149 2.062 2.034; C -1.893 0.563 2.149; C -2.992 -0.199 1.425; N -0.563 0.158 1.701; C 0.402 -0.067 2.776; C 0.709 1.188 3.589; C 0.025 -1.216 3.710; H -1.370 2.642 2.527; H -2.178 2.353 0.984; H -3.110 2.329 2.482; H -1.975 0.304 3.210; H -2.845 -1.277 1.521; H -3.000 0.061 0.364; H -3.975 0.052 1.831; H 1.334 -0.349 2.281; H 1.507 0.990 4.309; H -0.164 1.523 4.154; H 1.028 2.003 2.938; H 0.856 -1.450 4.378; H -0.224 -2.116 3.146; H -0.833 -0.967 4.339"}}, {"species": "AlH(NiPr2)2", "name": "bis(diisopropylamido)hydridoaluminium", "formula": "C12H29AlN2", "spin": "singlet", "starts_relaxed": {"by the learned potential": 56, "by DFT, until clearly higher": 2}, "in_PBE0-D3(BJ)": {"bonds_to_the_centre": [{"ligand": "H", "count": 1, "distances_Å": {"Al–H": 1.583}, "bond_order": 0.88, "relaxed_force_constant_N_per_m": 209, "ligand's_intrinsic_charge_e": -0.24}, {"ligand": "NiPr2", "count": 1, "distances_Å": {"Al–N": 1.785}, "bond_order": 0.91, "relaxed_force_constant_N_per_m": 359, "ligand's_intrinsic_charge_e": -0.36}, {"ligand": "NiPr2", "count": 1, "distances_Å": {"Al–N": 1.801}, "bond_order": 0.81, "relaxed_force_constant_N_per_m": 333, "ligand's_intrinsic_charge_e": -0.35}], "angles_degrees": {"H–Al–N": [117, 123], "N–Al–N": [120]}, "centre's_charge_e": {"intrinsic": 0.95, "Bader": 2.37}, "dipole_moment_D": 1.2, "highest_filled_level_eV": -5.82, "orbital_gap_eV": 5.6, "zero_point_energy_kJ_per_mol": 1041.1, "entropy_at_298_K_J_per_mol_K": 612, "strongest_harmonic_infrared_bands_[cm⁻¹,km/mol]": [[710, 237], [1220, 168], [1914, 172], [3117, 170], [3125, 234]], "atoms_Å": "Al 0.000 0.000 0.000; H 0.459 -0.700 -1.343; C -2.396 -2.374 -0.444; C -2.712 -0.887 -0.328; C -2.880 -0.258 -1.706; N -1.713 -0.181 0.470; C -2.190 0.415 1.713; C -3.195 1.538 1.478; C -2.741 -0.615 2.695; H -2.310 -2.827 0.544; H -1.448 -2.520 -0.968; H -3.172 -2.904 -1.002; H -3.676 -0.801 0.184; H -1.950 -0.332 -2.276; H -3.664 -0.760 -2.279; H -3.141 0.798 -1.616; H -1.310 0.867 2.183; H -2.768 2.306 0.831; H -3.483 2.006 2.423; H -4.108 1.168 1.004; H -3.637 -1.105 2.306; H -1.999 -1.388 2.902; H -3.013 -0.139 3.640; C 0.659 2.716 -0.531; C 1.310 2.368 0.798; C 0.761 3.258 1.907; N 1.112 0.954 1.047; C 1.732 0.381 2.224; C 3.239 0.604 2.276; C 1.426 -1.107 2.250; H 0.786 3.770 -0.779; H -0.423 2.529 -0.491; H 1.091 2.129 -1.347; H 2.384 2.585 0.697; H 0.952 4.311 1.691; H 1.221 3.030 2.870; H -0.319 3.118 2.008; H 1.302 0.818 3.140; H 3.492 1.664 2.324; H 3.713 0.183 1.386; H 3.667 0.124 3.159; H 1.826 -1.586 3.145; H 1.876 -1.604 1.383; H 0.346 -1.292 2.242"}}, {"species": "iPrN=CMe2", "name": "N-isopropyl-2-propanimine", "formula": "C6H13N", "smiles": "CC(C)=NC(C)C", "spin": "singlet"}], "run_times": ["search over shapes, conformers and spins, with the learned potential OrbMol-v2, 3 runs (20 to 64 atoms): 51 to 1,420 s each on 4 vCPUs (AMD EPYC).", "PBE0-D3(BJ) relaxations and vibrations, in the DFT code (64 atoms): 754 s on 32 vCPUs (AMD EPYC).", "single points in four functionals, with PBE0's charges and bond orders, in the DFT code, 2 runs (64 atoms): 433 to 507 s each on 32 vCPUs (AMD EPYC).", "PBE0-D3(BJ) relaxations and vibrations, in the DFT code (44 atoms): 676 s on 16 vCPUs (Intel Xeon).", "single points in four functionals, with PBE0's charges and bond orders, in the DFT code (44 atoms): 328 s on 16 vCPUs (AMD EPYC).", "PBE0-D3(BJ) relaxations and vibrations, in the DFT code (20 atoms): 37 s on 8 vCPUs (AMD EPYC).", "single points in four functionals, with PBE0's charges and bond orders, in the DFT code (20 atoms): 65 s on 8 vCPUs (AMD EPYC).", "search for the saddle point, with the learned potential OrbMol-v2 (64 atoms): 4,554 s on 4 vCPUs (AMD EPYC).", "PBE0-D3(BJ) saddle search and vibrations, in the DFT code (64 atoms): 621 s on 32 vCPUs (AMD EPYC)."]}